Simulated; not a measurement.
{"reaction": "Nb(NtBu)Et3 → Nb(NtBu)Et2 + Et", "what": "Loss of Et from (tert-butylimido)triethylniobium as a radical, in the gas", "ligands": {"NtBu": "tert-butylimido", "Et": "ethyl"}, "about": "Each species is calculated as one uncharged molecule in vacuum, in its lowest form found, whatever its form in a real solid, liquid or vapour. Molecules are chosen to fill series, and some have never been made.", "series": ["Loss of Et from M(NtBu)Et3 as a radical, in the gas", "Loss of X from Nb(NtBu)X3 as a radical, in the gas"], "method": {"program": "The DFT code, in Gaussian basis sets, with all electrons and scalar relativity (X2C).", "structures": "Shapes, conformers and spins were searched with the learned potential OrbMol-v2. The lowest few of each spin were then relaxed in PBE0-D3(BJ), which also gave the harmonic vibrations. That used x2c-TZVPPall on C and H, and the energies' basis on other atoms.", "energies": "Single points on those structures, each with a search for lower electronic states, in x2c-TZVPPall (quadruple zeta from K on) with added diffuse functions, and with no counterpoise correction. Open shells are unrestricted, and so is a singlet where that lowers it. Each species has the spin that is lowest in ωB97M-V, which is the main method. ωB97M(2) is a double hybrid. Its second-order term can fail badly for a partly filled d shell, above all in the first row.", "CCSD(T)": "On restricted Hartree–Fock orbitals, in x2c-TZVPPall, plus MP2's change on going to x2c-QZVPPall with added diffuse functions. Hf to Hg instead have cc-pwCVTZ-PP and cc-pwCVQZ-PP, with core potentials. The valence is correlated, with any shells just under it, and the rest is frozen. It isn't extrapolated to a complete basis.", "thermal_terms": "An ideal gas at 1 bar, of rigid rotors with PBE0-D3(BJ)'s unscaled harmonic vibrations. The entropy of modes under about 100 cm⁻¹ is damped by Grimme's formula. Only one conformer counts, so entropies and free energies of floppy molecules are rough. All the methods share these terms, and the spin–orbit shift.", "charges_and_bond_orders": "Intrinsic charges and spin populations come from the DFT code's own form of intrinsic atomic orbitals, and bond orders are Wiberg–Mayer indices in similar orbitals.", "spin_orbit_coupling": "Its shift is that of self-consistent two-component PBE0, in a triple-zeta basis with spin–orbit core potentials on heavy atoms. A light degenerate radical has its first-order lowering instead, and a free F, Cl or Br atom has its hydride's shift plus that lowering (an atom's from the DFT code's built-in PBE atom)."}, "check_against_measurements": "This reaction counts as unchecked, as the check had too few cases like it. On 30 measured transition metals' bond enthalpies (nearly all to F, Cl or methyl, and none of them to Zr or Hf), ωB97M-V is off by a mean of 18 kJ/mol (4.8%), and passes the marks that were set beforehand.", "check_of_the_search": "Of 139 random reactions that were searched again, with 2.5 times the effort and other random starts, 0 of 263 species and 2 of 32 saddles came out over 4 kJ/mol lower. The largest fall in a barrier was 41 kJ/mol (13%). The reaction enthalpies moved by a mean of 0.1 kJ/mol (0.04%). That leaves out 1 whose repeat hadn't ended.", "products_less_reactants": {"enthalpy_at_298_K_kJ_per_mol": {"ωB97M-V": 269.4, "PBE0-D3(BJ)": 264.4, "r²SCAN-D4": 251.0, "ωB97M(2)": 274.1, "CCSD(T)": 272.8}, "agreement": "The 5 values agree on its sign. They span 23 kJ/mol, or 9% of ωB97M-V's.", "its_parts_kJ_per_mol": {"ωB97M-V electronic energy": 281.6, "spin–orbit shift": 0.0, "PBE0-D3(BJ) zero-point energy": -13.1, "heating to 298 K": 0.8}, "PBE0-D3(BJ)_entropy_at_298_K_J_per_mol_K": 178, "ωB97M-V_Gibbs_energy_at_1_bar_kJ_per_mol": {"298 K": 216, "500 K": 178, "700 K": 139}, "D3(BJ)_dispersion's_part_of_PBE0's_value_kJ_per_mol": 16.8}, "the_broken_bond_in_PBE0-D3(BJ)": {"ligand": "Et", "distances_Å": {"Nb–C": 2.167}, "bond_order": 0.85, "relaxed_force_constant_N_per_m": 192, "ligand's_intrinsic_charge_e": -0.34, "ligand's_Bader_charge_e": -0.47, "electronic_energy_to_part_the_unrelaxed_fragments_kJ_per_mol": 330, "their_relaxation_afterwards_kJ_per_mol": {"the rest": -18, "the ligand": -34}}, "ceilings_on_the_rate": {"method": "A rough ceiling, as no path was searched: the equilibrium constant, times the rate at which the two products would rejoin if every collision of hard spheres 5 Å across did so, and at most kT/h. A barrier to rejoining, a change of spin or the need to line up makes the real rate lower, perhaps by powers of ten. It's the forward rate alone, in the high-pressure limit, so a small molecule at a reactor's pressure can be far slower, and a surface far faster. The rates aren't checked against measurements, and an error of 10 kJ/mol changes one 8-fold at 300 °C. The methods share their entropies, whose error can be tenfold too, and isn't in the spread.", "200 °C": {"log10_of_the_rate_per_s": {"ωB97M-V": -10.3, "PBE0-D3(BJ)": -9.8, "r²SCAN-D4": -8.3, "ωB97M(2)": -10.8, "CCSD(T)": -10.7}, "spread_across_methods_in_powers_of_ten": 2.6, "in_ωB97M-V": {"set_by": "the products' parting", "ΔH_kJ_per_mol": 268, "log10_of_the_prefactor_of_exp(−ΔH/RT)_per_s": 19.3}}, "300 °C": {"log10_of_the_rate_per_s": {"ωB97M-V": -5.1, "PBE0-D3(BJ)": -4.6, "r²SCAN-D4": -3.4, "ωB97M(2)": -5.5, "CCSD(T)": -5.4}, "spread_across_methods_in_powers_of_ten": 2.1, "in_ωB97M-V": {"set_by": "the products' parting", "ΔH_kJ_per_mol": 267, "log10_of_the_prefactor_of_exp(−ΔH/RT)_per_s": 19.3}}, "400 °C": {"log10_of_the_rate_per_s": {"ωB97M-V": -1.4, "PBE0-D3(BJ)": -1.0, "r²SCAN-D4": 0.0, "ωB97M(2)": -1.7, "CCSD(T)": -1.7}, "spread_across_methods_in_powers_of_ten": 1.8, "in_ωB97M-V": {"set_by": "the products' parting", "ΔH_kJ_per_mol": 266, "log10_of_the_prefactor_of_exp(−ΔH/RT)_per_s": 19.3}}}, "species": [{"species": "Nb(NtBu)Et3", "name": "(tert-butylimido)triethylniobium", "formula": "C10H24NNb", "spin": "singlet", "starts_relaxed": {"by the learned potential": 40, "by DFT, until clearly higher": 2}, "in_PBE0-D3(BJ)": {"bonds_to_the_centre": [{"ligand": "NtBu", "count": 1, "distances_Å": {"Nb–N": 1.737}, "bond_order": 2.22, "relaxed_force_constant_N_per_m": 721, "ligand's_intrinsic_charge_e": -0.27}, {"ligand": "Et", "count": 2, "distances_Å": {"Nb–C": 2.155}, "bond_order": 0.87, "relaxed_force_constant_N_per_m": 186, "ligand's_intrinsic_charge_e": -0.33}, {"ligand": "Et", "count": 1, "distances_Å": {"Nb–C": 2.167}, "bond_order": 0.85, "relaxed_force_constant_N_per_m": 192, "ligand's_intrinsic_charge_e": -0.34}], "angles_degrees": {"C–Nb–C": [112, 113, 115], "C–Nb–N": [104, 105, 106]}, "centre's_charge_e": {"intrinsic": 1.27, "Bader": 2.15}, "dipole_moment_D": 0.59, "highest_filled_level_eV": -6.71, "orbital_gap_eV": 5.92, "zero_point_energy_kJ_per_mol": 831.3, "entropy_at_298_K_J_per_mol_K": 605, "strongest_harmonic_infrared_bands_[cm⁻¹,km/mol]": [[1327, 328], [3023, 109], [3075, 57], [3129, 79], [3134, 66]], "atoms_Å": "Nb 0.000 0.000 0.000; C 1.146 2.090 3.138; C -0.233 1.561 2.748; C -0.753 0.612 3.827; C -1.205 2.723 2.557; N -0.121 0.841 1.515; H 1.851 1.265 3.250; H 1.097 2.638 4.082; H 1.526 2.763 2.367; H -0.849 1.131 4.783; H -0.069 -0.229 3.953; H -1.732 0.219 3.545; H -2.188 2.351 2.264; H -0.845 3.392 1.774; H -1.311 3.295 3.482; C -3.229 -0.035 0.124; C -1.986 -0.741 -0.390; H -4.156 -0.509 -0.214; H -3.242 -0.024 1.216; H -3.260 1.006 -0.205; H -1.946 -1.781 -0.025; H -2.010 -0.820 -1.492; C 1.598 -2.184 -1.100; C 1.416 -1.603 0.303; H 2.268 -3.050 -1.119; H 0.650 -2.528 -1.533; H 2.023 -1.453 -1.796; H 2.364 -1.249 0.718; H 1.021 -2.352 0.997; C 2.151 1.891 -1.141; C 0.697 1.504 -1.395; H 2.807 1.016 -1.085; H 2.253 2.425 -0.194; H 2.558 2.534 -1.928; H 0.049 2.386 -1.385; H 0.592 1.048 -2.394"}}, {"species": "Nb(NtBu)Et2", "name": "(tert-butylimido)diethylniobium", "formula": "C8H19NNb", "spin": "doublet", "⟨S²⟩_in_ωB97M-V": 0.756, "starts_relaxed": {"by the learned potential": 32, "by DFT, until clearly higher": 3}, "in_PBE0-D3(BJ)": {"bonds_to_the_centre": [{"ligand": "NtBu", "count": 1, "distances_Å": {"Nb–N": 1.746}, "bond_order": 2.2, "relaxed_force_constant_N_per_m": 671, "ligand's_intrinsic_charge_e": -0.3}, {"ligand": "Et", "count": 2, "distances_Å": {"Nb–C": 2.16}, "bond_order": 0.79, "relaxed_force_constant_N_per_m": 191, "ligand's_intrinsic_charge_e": -0.35}], "angles_degrees": {"C–Nb–C": [120], "C–Nb–N": [106, 113]}, "centre's_charge_e": {"intrinsic": 0.93, "Bader": 1.75}, "centre's_intrinsic_spin_population": 1.07, "dipole_moment_D": 1.99, "highest_filled_level_eV": -4.7, "orbital_gap_eV": 3.51, "zero_point_energy_kJ_per_mol": 662.3, "entropy_at_298_K_J_per_mol_K": 527, "strongest_harmonic_infrared_bands_[cm⁻¹,km/mol]": [[1317, 354], [2813, 57], [3046, 67], [3126, 70], [3132, 91]], "atoms_Å": "Nb 0.000 0.000 0.000; C 3.698 -1.254 -0.470; C 2.920 -0.955 0.811; C 2.841 -2.209 1.680; C 3.599 0.176 1.583; N 1.594 -0.546 0.459; H 3.740 -0.365 -1.101; H 4.718 -1.568 -0.238; H 3.205 -2.049 -1.032; H 2.270 -2.004 2.587; H 2.343 -3.013 1.136; H 3.840 -2.546 1.964; H 3.641 1.078 0.971; H 3.039 0.402 2.492; H 4.618 -0.102 1.863; C -2.241 -0.483 -1.446; C -0.977 -1.338 -1.387; H -2.233 0.201 -2.296; H -2.375 0.168 -0.547; H -3.171 -1.055 -1.476; H -1.155 -2.289 -0.872; H -0.556 -1.549 -2.368; C -0.376 2.356 0.863; C 0.220 2.092 -0.495; H -1.314 2.912 0.859; H -0.667 1.392 1.425; H 0.315 2.819 1.565; H -0.429 2.393 -1.321; H 1.217 2.496 -0.634"}}, {"species": "Et", "name": "ethyl radical", "formula": "C2H5", "smiles": "[CH2]C", "spin": "doublet", "⟨S²⟩_in_ωB97M-V": 0.753}], "run_times": ["search over shapes, conformers and spins, with the learned potential OrbMol-v2, 3 runs (7 to 36 atoms): 14 to 516 s each on 4 vCPUs (AMD EPYC, Intel Xeon).", "PBE0-D3(BJ) relaxations and vibrations, in the DFT code, 2 runs (29 to 36 atoms): 700 to 963 s each on 16 vCPUs (AMD EPYC).", "single points in four functionals, with PBE0's charges and bond orders, in the DFT code, 2 runs (29 to 36 atoms): 257 to 311 s each on 16 vCPUs (AMD EPYC).", "PBE0-D3(BJ) relaxations and vibrations, in the DFT code (7 atoms): 20 s on 4 vCPUs (AMD EPYC).", "single points in four functionals, with PBE0's charges and bond orders, in the DFT code (7 atoms): 19 s on 4 vCPUs (AMD EPYC).", "PBE0 single points without and with spin–orbit coupling, in the DFT code (36 atoms): 40 s on 16 vCPUs (AMD EPYC).", "CCSD(T) in a triple-zeta basis, and MP2 in a quadruple-zeta one, in the DFT code, 2 runs (29 to 36 atoms): 71 to 120 s each on one H200.", "PBE0 single points without and with spin–orbit coupling, in the DFT code (29 atoms): 195 s on 8 vCPUs (AMD EPYC).", "PBE0 single points without and with spin–orbit coupling, in the DFT code (7 atoms): 6 s on 4 vCPUs (AMD EPYC).", "CCSD(T) in a triple-zeta basis, and MP2 in a quadruple-zeta one, in the DFT code (7 atoms): 9 s on 4 vCPUs (AMD EPYC).", "PBE0-D3(BJ) single points of the two unrelaxed fragments, in the DFT code (29 atoms): 34 s on 8 vCPUs (AMD EPYC)."]}